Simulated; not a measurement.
{"formula": "Zn3Te2Se", "space_group": "Cc", "property": "relaxed structure and formation energy", "method": {"name": "r²SCAN+rVV10", "program": "dft", "known_error": "On compounds with a large volume per atom in our tests, it missed measured formation enthalpies by 0.06 eV per atom and volumes by 1.7% on average. Its competing phases and elements may have used one too. Put on one zero, their energies agreed within 0.13 meV per atom in nine of ten, but about one magnetic run in fifty ended in another state."}, "notes": ["A learned potential took the relaxation's first steps, and DFT finished it. No distortion of lower symmetry was looked for, except any that an order of spins or orbitals brings, so the crystal may be unstable against one.", "The values with spin–orbit coupling rest on a further run, with no atom moved. All the others leave it out.", "The hull is built from a list of measured and predicted phases of these elements, in the same method. Most of those were relaxed by a learned potential and then loosely by DFT, which in a few left the potential's cell as it was.", "A label such as Zn1 counts that element's sites, in the structure's order.", "The formation energy is relative to hcp Zn, trigonal Te and trigonal Se.", "Our list of phases has no other structure of this formula, so none was compared.", "The gap in r²SCAN+rVV10 is typically 20 to 30% too narrow, by our tests.", "With spin–orbit coupling a gap in r²SCAN+rVV10 is usually too narrow, so it needn't be nearer the real one than the gap without."], "values": {"formation_energy_eV_per_atom": -0.619, "energy_above_hull_meV_per_atom": 13, "cohesive_energy_eV_per_atom": 2.75, "band_gap_eV": 1.72, "gap_is_direct": true, "least_direct_gap_eV": 1.72, "density_g_per_cm3": 5.62, "volume_Å3_per_atom": 26.12, "magnetic_order": "none", "formation_energy_with_spin_orbit_eV_per_atom": -0.612, "band_gap_with_spin_orbit_eV": 1.51, "least_direct_gap_with_spin_orbit_eV": 1.51, "dimensions_of_bonding": 3, "is_polar": true, "nearest_neighbours_Å": {"Zn–Se": 2.46, "Zn–Te": 2.62}, "neighbours": {"Zn1": "2 Se at 2.46 and 2.48 Å and 2 Te at 2.63 and 2.64 Å [ZnSe₂Te₂ tetrahedron, angles 104 to 114°]", "Zn2": "1 Se at 2.46 Å and 3 Te (2 at 2.62 and 1 at 2.63 Å) [ZnSeTe₃ tetrahedron, angles 106 to 113°]", "Zn3": "1 Se at 2.46 Å and 3 Te (2 at 2.62 and 1 at 2.63 Å) [ZnSeTe₃ tetrahedron, angles 106 to 113°]", "Te1": "4 Zn (2 at 2.62, 1 at 2.63 and 1 at 2.64 Å)", "Te2": "4 Zn (2 at 2.62 and 2 at 2.63 Å)", "Se": "4 Zn (3 at 2.46 and 1 at 2.48 Å)"}, "shortest_distances_of_other_pairs_Å": {"Zn–Zn": 3.96}, "lowest_mixture_of_other_formulas": [{"formula": "ZnTe", "space_group": "F-43m", "share_of_atoms": 0.667, "formation_energy_eV_per_atom": -0.534, "structure_is_from": "the Materials Project"}, {"formula": "ZnSe", "space_group": "F-43m", "share_of_atoms": 0.333, "formation_energy_eV_per_atom": -0.828, "structure_is_from": "the Materials Project"}], "energy_above_that_mixture_meV_per_atom": 13}, "structure": {"cell": {"a": 7.269, "b": 12.589, "c": 7.265, "beta": 109.43}, "sites": [["Zn", "4a", 0, 0.0751, 0], ["Zn", "4a", 0.0044, 0.2396, 0.5187], ["Zn", "4a", 0.0268, 0.4165, 0.0199], ["Te", "4a", 0.3847, 0.0846, 0.1374], ["Te", "4a", 0.3854, 0.253, 0.6371], ["Se", "4a", 0.3853, 0.42, 0.1382]], "relaxed_in": "r²SCAN+rVV10", "before_relaxation": {"source": "a calculated one from the Alexandria database", "space_group": "Cc", "cell": {"a": 7.388, "b": 12.8, "c": 7.382, "beta": 109.42}, "sites": [["Zn", "4a", 0, 0.0754, 0], ["Zn", "4a", 0.0048, 0.2404, 0.5179], ["Zn", "4a", 0.0263, 0.4165, 0.0185], ["Te", "4a", 0.3847, 0.0844, 0.1364], ["Te", "4a", 0.3855, 0.2527, 0.6366], ["Se", "4a", 0.3852, 0.4196, 0.1372]]}}, "notes_on_the_results": {"notes": ["Through its 2 Te and 2 Se, Zn1 shares corners with 12 Zn (Zn–Se/Te–Zn 107 to 113°). Through their 3 Te and 1 Se, Zn2 and Zn3 each share corners with 12 Zn (Zn–Se/Te–Zn 106 to 113°).", "The relaxed crystal is itself among the listed phases, one from Alexandria.", "No moments survive from a start with parallel spins.", "The band gap is direct, at Γ."]}, "run_times": {"relaxation_and_ground_state": ["The learned potential PET-MAD, first guess at the structure, which DFT may not use (12 atoms): 11 s on 4 vCPUs (Intel Xeon).", "r²SCAN+rVV10 single point, 3 runs (12 atoms): from 8 s (3×3×3 k-mesh) to 35 s (36 k-points, spin-polarised) on 4 vCPUs, summing to 64 s.", "r²SCAN+rVV10 relaxation (12 atoms, 36 k-points, 5 steps): 28 s on 4 vCPUs (AMD EPYC).", "r²SCAN+rVV10 single point with band energies, 2 runs (12 atoms, 36 k-points): 16 s (bands at 19 k-points) and 31 s (bands at 83 k-points) on 4 vCPUs (AMD EPYC 9R45).", "r²SCAN+rVV10+SOC single point with band energies (12 atoms, 3×3×3 k-mesh, bands at 10 k-points): 72 s on 4 vCPUs (Intel Xeon 6975P-C).", "r²SCAN+rVV10+SOC single point with band energies (12 atoms, 3×3×3 k-mesh, with a search for the band edges over many further k-points): 13 s on 16 vCPUs (AMD EPYC).", "Together these used 18 vCPU-minutes."]}}